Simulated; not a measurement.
{"material": "amorphous Ge₃₆Sb₂₆Se₃₈", "family": "selector and phase-change alloys", "design": {"base": "Se", "second": "Ge", "second_percent": 36, "third": "Sb", "third_percent": 26, "fourth": null, "fourth_percent": 0}, "nominal_atomic_percent": {"Ge": 36.0, "Sb": 26.0, "Se": 38.0}, "method": "One cell of this glass, which learned potentials quenched from the melt and DFT then relaxed. One cell's values scatter about the glass's. The melts were cooled under a load, which was chosen to bring six trial glasses near their measured densities. So fast a quench leaves more disorder than a real glass has, and the composition may really crystallise or unmix. VASP then calculated the cells in r²SCAN+rVV10 at one k-point, without spin. A cell counts as relaxed if no force is over 0.15 eV/Å. A learned potential proposes how the ions follow a strain or a field, and directions in which it slides are pinned. That can leave one cell's modulus a fifth too high. The moduli are Voigt's averages, an upper bound. Neighbours are counted within 0.4 Å of the sum of their covalent radii but not across four-membered rings, and their means are over the atoms. The mean bond length averages each kind of bond's median. The formation energy is from the elements' crystals and molecules, whose runs had their own cutoff and k-meshes, with no correction. The electrons' responses are plain r²SCAN's. The spectrum is of independent electrons on a finer mesh, with the empty bands raised by HSE06's shift. Tauc's line is fitted where α is 100,000 to 400,000 per cm. The index is at 1550 nm, from that spectrum alone. The index leaves out the defects' absorption, below the Tauc gap or under 0.25 eV in r²SCAN. A nearly gapless cell's index can be a fifth from the others'.", "check_against_measurements": {"summary": "Against measurements on chalcogenide films and glasses, this method's mean error, and its root-mean-square error in a change, were: density 3% low and 4% (32 cases, and 1 with no value); Young's modulus 14% low and 20% (32 cases); index 7% high and 11% (18 cases); dielectric constant κ 4% high and 24% (8 cases, and 2 with no value); Tauc gap 22% low and 29% (27 cases). Over amorphous materials of all sorts, they were 1% high and 2% for 50 bond lengths, and 1% high and 13% for 53 coordination numbers. Between like materials the Tauc gap did no better than predicting no change. There were too few cases to judge dielectric constant κ. No formation energy or thermal conductivity was compared.", "properties": {"density": {"bar": "met", "least_change_taken_as_resolved": "10%"}, "Young's modulus": {"bar": "missed, with an error in a change of 20%, against a bar of 13% and 44% for predicting no change", "least_change_taken_as_resolved": "22%"}, "refractive index": {"bar": "missed, with an error in a change of 11%, against a bar of 3.5% and 22% for predicting no change", "least_change_taken_as_resolved": "13%"}, "mean bond length": {"bar": "missed, with an error in a change of 2.7% among films, against a bar of 2% and 22% for predicting no change", "least_change_taken_as_resolved": "4%"}, "mean coordination number": {"bar": "missed, with an error in a change of 13% (15% among films), against a bar of 10% and 69% for predicting no change", "least_change_taken_as_resolved": "17%"}}, "failed": {"Tauc gap, between like materials": "an error in a change of 29%, against a bar of 9% and 24% for predicting no change"}}, "atoms_in_the_cell": {"Ge": 36, "Sb": 26, "Se": 38}, "density_g_per_cm3": 5.118, "youngs_modulus_gpa": 26.543, "mean_coordination": 3.06, "mean_bond_length_angstrom": 2.583, "formation_energy_ev_per_atom": -0.036, "refractive_index": 4.235, "tauc_gap_ev": 0.459, "bulk_modulus_gpa": 20.756, "shear_modulus_gpa": 10.313, "hse06_gap_between_levels_at_gamma_ev": 0.541, "failures": ["It gave no response to a field. The electrons didn't reach self-consistency."], "structure_from_the_learned_potential": {"cubic_cell_side_angstrom": 14.18, "positions_angstrom": {"Ge": [[6.233, 9.01, 11.43], [4.288, 13.807, 6.063], [7.896, 11.245, 13.753], [1.798, 7.074, 0.863], [2.302, 9.802, 11.554], [7.574, 13.539, 2.562], [3.941, 2.017, 12.757], [2.576, 2.934, 1.907], [11.576, 12.44, 2.622], [0.479, 8.134, 11.716], [6.916, 10.231, 1.662], [14.048, 4.623, 13.397], [13.796, 8.423, 5.987], [8.647, 9.03, 10.846], [4.371, 3.704, 0.418], [12.102, 13.849, 8.168], [5.744, 7.282, 13.176], [1.168, 4.557, 6.956], [1.767, 12.235, 13.82], [7.709, 1.719, 13.656], [6.416, 0.639, 8.314], [6.683, 3.033, 1.397], [8.731, 9.973, 3.29], [6.346, 6.11, 3.427], [7.475, 7.075, 5.407], [10.054, 3.656, 2.85], [3.05, 6.718, 4.549], [10.762, 6.962, 4.915], [4.936, 4.715, 7.779], [11.59, 6.807, 11.291], [12.995, 5.05, 7.873], [2.881, 0.362, 4.126], [13.918, 8.014, 14.011], [3.231, 13.621, 10.915], [7.54, 12.374, 9.876], [8.495, 13.619, 0.234]], "Sb": [[6.234, 1.653, 11.463], [5.514, 7.987, 1.641], [13.879, 1.994, 12.812], [4.165, 8.97, 9.76], [11.168, 13.747, 0.267], [13.32, 1.902, 3.096], [11.295, 2.626, 0.679], [4.469, 4.512, 4.305], [9.706, 2.199, 8.826], [6.77, 1.681, 3.776], [3.612, 8.102, 6.766], [1.352, 12.616, 3.047], [1.609, 2.697, 4.411], [1.958, 1.986, 10.981], [1.221, 5.573, 11.249], [3.439, 5.953, 13.21], [2.9, 8.656, 2.716], [12.534, 9.915, 2.702], [11.461, 3.184, 6.687], [4.431, 11.143, 6.125], [11.878, 6.21, 13.947], [7.315, 4.264, 10.798], [0.889, 0.997, 1.024], [11.269, 12.344, 11.567], [13.173, 13.575, 4.43], [0.959, 11.581, 7.741]], "Se": [[11.781, 5.15, 3.499], [3.149, 10.091, 13.77], [10.319, 8.707, 2.085], [4.379, 11.365, 8.74], [0.795, 4.923, 1.49], [9.5, 6.917, 10.152], [6.078, 7.065, 7.351], [4.356, 0.905, 2.354], [5.042, 5.24, 10.224], [5.69, 11.991, 2.625], [8.08, 5.02, 2.065], [8.222, 9.359, 5.532], [6.193, 11.335, 12.047], [1.013, 9.007, 8.052], [12.597, 0.125, 10.427], [1.238, 11.968, 11.205], [9.041, 10.526, 9.101], [12.558, 11.582, 7.528], [9.462, 1.93, 4.328], [13.404, 1.467, 7.254], [12.051, 7.181, 7.235], [2.698, 6.057, 8.213], [6.68, 13.67, 6.026], [9.827, 14.062, 7.567], [12.648, 4.842, 10.285], [9.673, 2.804, 12.839], [3.959, 1.099, 7.873], [13.351, 10.291, 0.278], [7.436, 2.886, 7.701], [9.421, 12.272, 3.865], [9.625, 9.768, 12.937], [3.879, 13.763, 13.389], [9.094, 5.484, 5.963], [1.826, 10.917, 5.218], [7.428, 5.637, 13.092], [0.714, 6.233, 5.081], [12.707, 8.761, 10.535], [9.069, 13.618, 11.358]]}}, "structure_relaxed_by_dft": {"cubic_cell_side_angstrom": 14.177, "positions_angstrom": {"Ge": [[6.147, 9.023, 11.391], [4.352, 13.915, 5.939], [7.948, 11.258, 13.68], [1.876, 7.112, 0.662], [2.228, 9.944, 11.528], [7.794, 13.511, 2.547], [3.869, 1.96, 12.955], [2.119, 3.232, 1.956], [11.533, 12.365, 2.658], [0.484, 8.187, 11.627], [6.801, 10.339, 1.506], [13.944, 4.737, 13.266], [13.814, 8.491, 5.927], [8.539, 9.017, 10.746], [4.406, 3.11, 0.994], [12.175, 13.831, 8.257], [5.552, 7.367, 13.16], [1.128, 4.669, 7.0], [1.616, 12.28, 13.863], [7.862, 1.664, 13.652], [6.393, 0.707, 8.411], [6.933, 2.891, 1.462], [8.6, 9.949, 3.134], [6.075, 5.683, 3.367], [7.326, 6.804, 5.268], [10.157, 3.694, 2.905], [3.146, 6.549, 4.55], [10.737, 7.069, 4.967], [4.904, 4.677, 7.855], [11.528, 6.806, 11.173], [12.944, 5.084, 7.884], [3.079, 0.479, 3.918], [13.903, 8.064, 13.935], [3.036, 13.676, 10.846], [7.468, 12.391, 9.868], [8.708, 13.571, 0.163]], "Sb": [[6.176, 1.702, 11.608], [5.711, 7.92, 1.626], [13.757, 2.11, 12.822], [4.074, 9.137, 9.718], [11.383, 13.647, 0.236], [13.212, 1.949, 3.275], [11.303, 2.511, 0.762], [4.425, 4.161, 4.966], [9.778, 2.314, 8.647], [7.019, 1.592, 3.807], [3.749, 8.087, 6.705], [1.503, 12.601, 3.067], [1.736, 2.702, 4.568], [1.926, 2.12, 11.094], [1.324, 5.652, 11.215], [3.491, 5.73, 13.118], [3.055, 8.464, 2.622], [12.48, 9.831, 2.742], [11.68, 3.069, 6.512], [4.797, 11.321, 6.19], [11.82, 6.303, 13.833], [7.258, 4.371, 11.027], [0.733, 1.128, 1.085], [11.3, 12.225, 11.595], [13.254, 13.523, 4.373], [0.986, 11.633, 7.551]], "Se": [[11.837, 5.239, 3.629], [3.102, 10.226, 13.725], [10.266, 8.706, 1.991], [4.261, 11.552, 8.772], [0.619, 5.104, 1.465], [9.426, 6.926, 10.042], [6.115, 6.928, 7.378], [4.532, 0.83, 2.041], [4.976, 5.347, 10.465], [5.785, 12.108, 2.711], [8.164, 4.91, 2.128], [7.875, 9.191, 5.278], [6.194, 11.37, 12.02], [1.082, 9.06, 7.948], [12.59, 0.105, 10.527], [1.038, 12.036, 11.174], [8.771, 10.484, 8.946], [12.543, 11.555, 7.601], [9.552, 1.971, 4.452], [13.585, 1.446, 7.463], [12.05, 7.242, 7.196], [2.727, 6.144, 8.21], [6.734, 13.336, 6.188], [9.934, 14.12, 7.524], [12.337, 4.717, 10.237], [9.703, 2.939, 12.837], [3.967, 1.239, 7.721], [13.295, 10.315, 0.331], [7.451, 2.856, 7.558], [9.42, 12.131, 3.99], [9.585, 9.695, 12.813], [3.788, 13.67, 13.3], [9.157, 5.555, 6.079], [1.747, 10.875, 5.072], [7.36, 5.795, 13.248], [0.744, 6.269, 5.079], [12.694, 8.734, 10.387], [9.117, 13.562, 11.306]]}}, "run_times": ["melt and quench on a learned NEP in LAMMPS, and an anneal on PET-MAD-S 1.6, 6 runs (100 atoms): 999 to 1,481 s each on 4 vCPUs (AMD EPYC).", "r²SCAN+rVV10 relaxation in VASP, 6 runs (100 atoms): 402 to 1,493 s each on 16 vCPUs (AMD EPYC, Intel Xeon).", "r²SCAN response to a field in VASP, 3 runs (100 atoms): 2,240 to 4,329 s each on 16 vCPUs (AMD EPYC).", "r²SCAN+rVV10 force constants in VASP, 3 runs (100 atoms): 378 to 564 s each on 16 vCPUs (AMD EPYC, Intel Xeon).", "r²SCAN+rVV10 elastic constants in VASP, 6 runs (100 atoms): 671 to 1,314 s each on 16 vCPUs (AMD EPYC, Intel Xeon).", "HSE06 levels in VASP, 4 runs (100 atoms): 134 to 276 s each on 16 vCPUs (AMD EPYC, Intel Xeon).", "r²SCAN optical spectrum in VASP, 4 runs (100 atoms): 504 to 583 s each on 16 vCPUs (AMD EPYC).", "r²SCAN response to a field in VASP, with no result: 3,457 s on 16 vCPUs (Intel Xeon)."]}